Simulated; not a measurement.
{"formula": "BaMnMoO6", "space_group": "P312", "property": "infrared spectrum", "method": {"name": "r²SCAN+U (U = 1.7 eV on Mn and 2.7 eV on Mo), from the harmonic vibrations at Γ and the Born charges, with those charges from Berry phases, and with the electronic permittivity in HSE06", "program": "dft", "known_error": "In our tests of r²SCAN on 200 measured infrared and Raman lines of 41 crystals, half of the frequencies were within 1.6% and nine in ten within 7%, soft ones worst, but no intensity was compared with a measurement; none of those tests was on a magnet."}, "notes": ["In our tests HSE06's electronic permittivity was 5% below the measured one in MnO, and 7 to 25% below PBEsol+U's in four oxides.", "By symmetry, the optical modes are 3A1, seen in Raman spectra alone; 5A2, seen in infrared spectra alone; and 8E, seen in both Raman and infrared spectra.", "Only a few kinds of bond are examined in naming a mode's motion, so it may also stretch others.", "The lines are at their harmonic, transverse frequencies. Stability away from Γ wasn't calculated. Intensities are areas, averaged over directions and for a mole of the formula as it's written. A relative one has the largest as 100, and is null where symmetry forbids the line. Brackets give the direction of the field that is absorbed. Only the main shares of the kinetic energy are given.", "The remaining notes are on the crystal's structure and ground state.", "In our tests on oxides, the gap in r²SCAN with a U missed measured ones by 0.5 eV on average, and was about as often too wide as too narrow.", "r²SCAN+U can choose the wrong magnetic order, or give one to a crystal that really has none."], "caution": "Some of these results are doubtful; see the notes after them.", "structure": {"cell": {"a": 5.116, "c": 5.709}, "sites": [["Ba", "1a", 0, 0, 0], ["Mn", "1d", "1/3", "2/3", 0.5], ["Mo", "1f", "2/3", "1/3", 0.5], ["O", "6l", 0.002, 0.3957, 0.311]], "relaxed_in": "r²SCAN+U (U = 1.7 eV on Mn and 2.7 eV on Mo)", "starting_structure": "a calculated one from the Alexandria database"}, "values": {"infrared_active_lines": 13, "strongest_line_cm-1": 442, "its_intensity_km_per_mol": 6831, "total_intensity_km_per_mol": 10512, "highest_polar_longitudinal_frequency_cm-1": 744, "lines": [{"frequency_cm-1": 20, "symmetry": "A2 (∥ c)", "relative_intensity": 3, "raman_active": false, "kinetic_energy": "Mn 34%, O 34%, Ba 18%"}, {"frequency_cm-1": 92, "symmetry": "E (⊥ c)", "relative_intensity": 3, "raman_active": true, "kinetic_energy": "Ba 64%, O 15%"}, {"frequency_cm-1": 141, "symmetry": "A2 (∥ c)", "relative_intensity": 0, "raman_active": false, "kinetic_energy": "Mo 49%, Ba 39%"}, {"frequency_cm-1": 178, "symmetry": "E (⊥ c)", "relative_intensity": 3, "raman_active": true, "kinetic_energy": "O 98%"}, {"frequency_cm-1": 248, "symmetry": "A2 (∥ c)", "relative_intensity": 1, "raman_active": false, "kinetic_energy": "O 77%, Mn 16%"}, {"frequency_cm-1": 255, "symmetry": "A1", "relative_intensity": null, "raman_active": true, "kinetic_energy": "O 100%"}, {"frequency_cm-1": 310, "symmetry": "E (⊥ c)", "relative_intensity": 18, "raman_active": true, "kinetic_energy": "O 71%, Mo 29%"}, {"frequency_cm-1": 369, "symmetry": "E (⊥ c)", "relative_intensity": 0, "raman_active": true, "kinetic_energy": "Mn 51%, O 28%, Mo 21%"}, {"frequency_cm-1": 442, "symmetry": "E (⊥ c)", "relative_intensity": 100, "raman_active": true, "kinetic_energy": "O 76%, Mn 19%", "motion": "stretches Mn–O"}, {"frequency_cm-1": 493, "symmetry": "E (⊥ c)", "relative_intensity": 2, "raman_active": true, "kinetic_energy": "O 98%", "motion": "stretches Mn–O"}, {"frequency_cm-1": 514, "symmetry": "A2 (∥ c)", "relative_intensity": 0, "raman_active": false, "kinetic_energy": "O 95%", "motion": "stretches Mn–O"}, {"frequency_cm-1": 541, "symmetry": "E (⊥ c)", "relative_intensity": 2, "raman_active": true, "kinetic_energy": "O 99%", "motion": "stretches Mo–O"}, {"frequency_cm-1": 603, "symmetry": "A2 (∥ c)", "relative_intensity": 15, "raman_active": false, "kinetic_energy": "O 63%, Mn 25%", "motion": "stretches Mo–O"}, {"frequency_cm-1": 643, "symmetry": "A1", "relative_intensity": null, "raman_active": true, "kinetic_energy": "O 100%", "motion": "stretches Mn–O"}, {"frequency_cm-1": 647, "symmetry": "E (⊥ c)", "relative_intensity": 6, "raman_active": true, "kinetic_energy": "O 90%", "motion": "stretches Mo–O"}, {"frequency_cm-1": 768, "symmetry": "A1", "relative_intensity": null, "raman_active": true, "kinetic_energy": "O 100%", "motion": "stretches Mo–O"}]}, "ground_state": {"method": "r²SCAN+U", "program": "dft", "energy_above_hull_meV_per_atom": 80, "magnetic_order": "ferromagnetic", "kind_of_order_is_decided_in_this_method": false}, "notes_on_the_results": {"notes": ["The Born charges, as means over directions and each element's atoms, are 3.03 for Ba, 4.00 for Mn, 6.77 for Mo and −2.30 for O. A line's dipole needn't follow from the mean Born charges, since their principal values run from 2.60 to 3.90 for Ba, from 1.50 to 5.25 for Mn, from 3.80 to 8.25 for Mo and from −4.04 to −0.81 for O.", "The polar mode at 20 cm⁻¹ is so soft that a small error in the forces would move it far.", "The lowest vibration at Γ, at 20 cm⁻¹, is too near zero to tell whether the crystal would distort.", "The remaining notes are on the crystal's structure and ground state.", "The magnetic order is undecided, since the lowest states are too close to rank with confidence.", "The gap depends on the order: in r²SCAN+U and on the same k-points, another state, with opposed spins and no net moment, has a gap that is 0.08 eV wider."]}, "run_times": {"this_property": ["r²SCAN+U finite-difference Γ-point phonons with their ground state (9 atoms, 150 k-points, spin-polarised): 65 s on 16 vCPUs (Intel Xeon).", "r²SCAN+U single point with Berry-phase polarisation (9 atoms, 180 k-points, spin-polarised): 17 s on 4 vCPUs (Intel Xeon).", "r²SCAN+U single point with Berry-phase polarisation, 9 runs (9 atoms, 180 k-points, spin-polarised): 8 to 20 s each on 16 vCPUs, summing to 1.7 min.", "HSE06 single point (9 atoms, 48 k-points, spin-polarised): 19 s on 16 vCPUs (Intel Xeon).", "HSE06 DFPT permittivity and Born charges with their ground state (9 atoms, 48 k-points, further k-points of its own for the field's response, spin-polarised): 1.7 min on 16 vCPUs (Intel Xeon).", "Together these used 77 vCPU-minutes."]}}